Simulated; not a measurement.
{"fragment": "CH3C(N)NC(CH)O", "formula": "C4H4N2O", "face": "Cu(111)", "about": "Part of a network of reactions for the thermal atomic layer deposition of Cu on itself. The slab was cut from the crystal at rev-vdW-DF2's lattice (a = 3.608 Å), and is 6.2 Å thick, with its lowest 50% of atoms held. In rev-vdW-DF2's tests of this slab with Cl, CO and an adatom, a finer k-mesh than the energies' moved an energy of adsorption by up to 0.02 eV (1.4%), a wider cell (where the site was the same) by 0.03 eV (2.2%), and more held layers by 0.04 eV (3.0%), where the percentages are of those energies' mean size.", "method": "Plane-wave PAW DFT. rev-vdW-DF2 made the structures and vibrations, from starts that learned potentials proposed, and r²SCAN+rVV10, optB88-vdW and RPBE are single points on those structures. optB88-vdW is close kin to rev-vdW-DF2, so their agreement shows little, and RPBE has no dispersion, so it binds large fragments too weakly. A star marks what is adsorbed. Each fragment is alone in its cell on a clean face, where a film that grows is crowded and rough. Energies are electronic, with no zero-point energy unless they say so. The slab is Cu64, with its lowest 32 atoms held, in a cell of 0.90 nm² by 25 Å, with a dipole correction. Its k-mesh is 2×2 shifted for structures and 4×4 shifted for energies, which are extrapolated from a Gaussian smearing of 0.2 eV. Each energy had a search for lower electronic states. rev-vdW-DF2's also tested for a magnet, and the other methods have spin only where it found one. Free molecules and solids were relaxed in rev-vdW-DF2 too, in cells and meshes of their own, and each method has one cutoff for them and the slab. Atoms count as bonded within 1.22 times the sum of their covalent radii plus 0.1 Å, and hollows of different stacking aren't told apart. Wavenumbers are with the slab held still, so by the reduced mass the stretch of a bond to one of its atoms is too low, by up to about half where that atom is much the lighter.", "search": "The learned potential PET-MAD relaxed 112 starts, which were made by docking it at random sites. It then tried 96 changes to the lowest. Another learned potential relaxed 144 more starts. DFT relaxed 5 of the proposed structures.", "known_errors": ["Against 9 binding energies of H, O and small molecules on Ru, Rh and Ir, derived from measurements, the mean absolute error was 0.33 eV (29% of the mean size) in rev-vdW-DF2, 0.49 (43%) in r²SCAN+rVV10, 0.33 (29%) in optB88-vdW and 0.29 (25%) in RPBE. In rev-vdW-DF2, all of them were too strong. RPBE's error is mostly that of NH₃ and two alkanes, which it binds too weakly or not at all. In rev-vdW-DF2, 7 differences between them of over 0.2 eV (0.61 on average) were 25% off, and 100% had the right sign. So rev-vdW-DF2 missed our pass mark (0.2 eV and 25%, with differences under 50% off and 85% right in sign). Trends between faces are barely tested. No measured case had a halogen, a precursor or a large ligand, or was on Mo or a compound.", "A random 75 early fragments were searched again, about three times as hard and from another seed. In rev-vdW-DF2 that found a state over 0.1 eV lower (3% of a mean formation energy) in 6 of them, by at most 0.8 eV. The larger ones among them had had about 50 to 65 starts on PET-MAD, where later ones have 112."], "first_starts_that_became_something_else_on_PET-MAD": {"cyclo[C(CH3)NC(O)CHN]*": 14, "cyclo[C(CH3)N(C(CH)(O))N]*": 4, "CH3C(N)NCHCO*": 1, "cyclo[C(N)CH2CH2C(O)N]*": 1, "others": 2}, "formation_energy_eV": {"reaction": "4 CH4(g) + H2O(g) + 2 NH3(g) → CH3C(N)NC(CH)O* + 10 H2(g)", "rev-vdW-DF2": 6.97, "r²SCAN+rVV10": 7.33, "optB88-vdW": 6.83, "RPBE": 9.17, "range": "2.34 eV, 31% of their mean size (0.50 eV without RPBE)", "signs": "agree"}, "in_rev-vdW-DF2": {"bonded": "C to 3 Cu; N to 1 Cu; C to 1 Cu; N to 3 Cu", "bonds_to_the_slab_Å": {"C1–Cu(s)": [1.98, 2.03, 2.34], "N5–Cu(s)": [1.99], "C6–Cu(s)": [2.34], "N11–Cu(s)": [1.93, 1.97, 2.07]}, "own_bonds_Å": {"C1–C3": 1.48, "C3–O4": 1.23, "C3–N5": 1.44, "N5–C6": 1.37, "C6–C7": 1.5, "C6–N11": 1.34}, "bader_charge_e": -1.42, "bader_charges_e": {"C1": -0.47, "C3": 1.26, "O4": -1.09, "N5": -1.08, "C6": 0.91, "C7": 0.03, "N11": -1.16}, "work_function_eV": {"clean": 5.02, "with_it": 5.34}, "d_band_centre_of_the_bonded_atoms_when_clean_eV": -2.44, "largest_move_of_a_slab_atom_Å": 0.25, "wavenumbers_cm-1": "53 71 110 157 172 249 263 277 297 312 434 505 535 600 647 681 703 826 969 988 1001 1044 1132 1238 1326 1347 1412 1416 1602 2937 2961 3022 3058", "poses_and_their_eV_above_it_on_the_structures_mesh": [["C to 3 Cu; N to 1 Cu; C to 1 Cu; N to 3 Cu", 0.0], ["C to 2 Cu; N to 1 Cu; N to 3 Cu", 0.05], ["C to 2 Cu; N to 1 Cu; C to 1 Cu; N to 3 Cu", 0.07], ["C to 2 Cu; O to 2 Cu; N to 3 Cu", 0.12], ["C to 3 Cu; O to 1 Cu; N to 3 Cu", 0.22]], "structure_Å": "C1 0.00 0.00 1.55; H2 0.64 0.65 2.17; C3 -0.64 -1.00 2.43; O4 -0.47 -1.04 3.64; N5 -1.47 -1.95 1.73; C6 -1.60 -3.26 2.11; C7 -0.94 -3.82 3.34; H8 -1.01 -4.91 3.32; H9 0.12 -3.50 3.39; H10 -1.42 -3.42 4.23; N11 -2.29 -4.08 1.30; Cu(s) 0.42 -1.29 0.03; Cu(s) -1.01 0.93 0.12; Cu(s) 1.59 0.90 0.08; Cu(s) -2.28 -1.30 0.04; Cu(s) -0.87 -3.53 -0.10; Cu(s) -2.24 -5.74 0.25; Cu(s) -3.60 -3.48 0.02"}, "run_times": ["a search for a fragment's poses with the learned potential PET-MAD (75 atoms): 760 s on 16 vCPUs (AMD EPYC).", "relaxations with a learned potential, and not DFT (75 atoms): 32 s on one shared H100.", "rev-vdW-DF2 relaxation of a slab, 6 runs (64 to 75 atoms): 33 to 355 s each on 16 vCPUs (AMD EPYC, Intel Xeon).", "rev-vdW-DF2 single point on a slab, with a search for lower electronic states, 4 runs (64 to 75 atoms): 22 to 488 s each on 16 vCPUs (AMD EPYC, Intel Xeon).", "r²SCAN+rVV10 single point on a slab, with a search for lower electronic states, 2 runs (64 to 75 atoms): 210 to 697 s each on 16 vCPUs (AMD EPYC, Intel Xeon).", "optB88-vdW single point on a slab, with a search for lower electronic states, 2 runs (64 to 75 atoms): 73 to 156 s each on 16 vCPUs (Intel Xeon).", "RPBE single point on a slab, with a search for lower electronic states, 2 runs (64 to 75 atoms): 50 to 56 s each on 16 vCPUs (AMD EPYC).", "rev-vdW-DF2 force constants of an adsorbate by finite differences in the DFT code, 2 runs (75 atoms): 596 to 630 s each on 16 vCPUs (AMD EPYC, Intel Xeon)."]}